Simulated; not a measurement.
{"series": "ZnO with n Li on cation sites and n In on cation sites, in a cell of 48 formula units, stress-free", "what_changes": "the number n", "about": "These values are gathered from the members' own records, and the series may have further members that aren't given here. A pair of members is compared in the methods that have both. The methods disagree on it if two put it in opposite orders, each by more than any stated margin, and it's otherwise too close to tell if one is within that margin. Signs are counted likewise. A percentage is null where the mean size is within the margin. Agreement between methods doesn't show that they're right.", "quantities": [{"quantity": "the rock salt phase's energy over the wurtzite phase's, in meV per formula unit", "methods_and_checks": ["DFT, from structures that the learned potential PET-MAD proposed. Each semilocal functional has its own relaxations, and any other method is a single point on those of r²SCAN+rVV10. Rock salt's cations are always quasi-random. The nearest checks against measurements follow, for r²SCAN+rVV10. The dopant's share past which rock salt is lower than wurtzite, against where it first appears in films: 33% off on 4 values (mark 25%). This missed our marks. It's 49% against 35 to 40% in AlScN, 37% against 58% in ZnMgO, and 19% against 30% in AlCrN."], "members": [{"member": "n = 0 (Zn48O48)", "r²SCAN+rVV10": 151.7, "r²SCAN": 205.9, "PBEsol": 224.2, "LDA": 216.7, "HSE06": 263.4, "RPA@r²SCAN": 161.8}, {"member": "n = 2 (Zn44Li2In2O48)", "r²SCAN+rVV10": 116.4, "r²SCAN": 169.1, "PBEsol": 187.5, "LDA": 177.4, "HSE06": 225.6}, {"member": "n = 4 (Zn40Li4In4O48)", "r²SCAN+rVV10": 62.8, "r²SCAN": 114.0, "PBEsol": 133.8, "LDA": 120.4, "HSE06": 168.6}, {"member": "n = 8 (Zn32Li8In8O48)", "r²SCAN+rVV10": -12.6, "r²SCAN": 34.9, "PBEsol": 55.7, "LDA": 38.3, "HSE06": 86.6}, {"member": "n = 12 (Zn24Li12In12O48)", "r²SCAN+rVV10": -73.9, "r²SCAN": -30.9, "PBEsol": -11.3, "LDA": -29.8, "HSE06": 18.4}], "agreement": {"margin": 2.0, "all methods": {"on_each_member's_sign": {"agree": 3, "disagree": 2}, "on_each_pair's_order": {"agree": 10, "disagree": 0}}, "r²SCAN against r²SCAN+rVV10": {"on_each_member's_sign": {"agree": 4, "disagree": 1}, "on_each_pair's_order": {"agree": 10, "disagree": 0}, "mean_difference": 49.7, "mean_absolute_difference_as_percent_of_the_mean_size": 59.6, "mean_absolute_difference_in_changes_between_members_as_percent_of_their_mean_size": 4.8}, "PBEsol against r²SCAN+rVV10": {"on_each_member's_sign": {"agree": 4, "disagree": 1}, "on_each_pair's_order": {"agree": 10, "disagree": 0}, "mean_difference": 69.1, "mean_absolute_difference_as_percent_of_the_mean_size": 82.8, "mean_absolute_difference_in_changes_between_members_as_percent_of_their_mean_size": 3.9}, "LDA against r²SCAN+rVV10": {"on_each_member's_sign": {"agree": 4, "disagree": 1}, "on_each_pair's_order": {"agree": 10, "disagree": 0}, "mean_difference": 55.7, "mean_absolute_difference_as_percent_of_the_mean_size": 66.7, "mean_absolute_difference_in_changes_between_members_as_percent_of_their_mean_size": 8.9}, "HSE06 against r²SCAN+rVV10": {"on_each_member's_sign": {"agree": 3, "disagree": 2}, "on_each_pair's_order": {"agree": 10, "disagree": 0}, "mean_difference": 104.0, "mean_absolute_difference_as_percent_of_the_mean_size": 124.1, "mean_absolute_difference_in_changes_between_members_as_percent_of_their_mean_size": 8.4}}}, {"quantity": "the wurtzite phase's gap, in eV", "methods_and_checks": ["DFT, from structures that the learned potential PET-MAD proposed. Each semilocal functional has its own relaxations, and any other method is a single point on those of r²SCAN+rVV10. The gap counts a defect's level. The nearest checks against measurements follow. The HSE06 gap, against AlScN, AlBN, AlYN and ZnMgO films: 12% off on 13 values (mark 10%); the changes are 39% off; 7 of 8 go the right way. This missed our marks."], "members": [{"member": "n = 0 (Zn48O48)", "r²SCAN+rVV10": 1.21, "r²SCAN": 1.26, "PBEsol": 0.72, "LDA": 0.81, "HSE06": 2.57, "G₀W₀@r²SCAN": 3.09}, {"member": "n = 2 (Zn44Li2In2O48)", "r²SCAN+rVV10": 1.1, "r²SCAN": 1.15, "PBEsol": 0.64, "LDA": 0.71, "HSE06": 2.4}, {"member": "n = 4 (Zn40Li4In4O48)", "r²SCAN+rVV10": 0.91, "r²SCAN": 0.95, "PBEsol": 0.49, "LDA": 0.52, "HSE06": 2.12}, {"member": "n = 8 (Zn32Li8In8O48)", "r²SCAN+rVV10": 0.74, "r²SCAN": 0.76, "PBEsol": 0.34, "LDA": 0.38, "HSE06": 1.86}, {"member": "n = 12 (Zn24Li12In12O48)", "r²SCAN+rVV10": 0.91, "r²SCAN": 0.94, "PBEsol": 0.52, "LDA": 0.56, "HSE06": 2.01}], "agreement": {"margin": 0.03, "all methods": {"on_each_member's_sign": {"agree": 5, "disagree": 0}, "on_each_pair's_order": {"agree": 9, "disagree": 1}}, "r²SCAN against r²SCAN+rVV10": {"on_each_member's_sign": {"agree": 5, "disagree": 0}, "on_each_pair's_order": {"agree": 9, "disagree": 0, "too_close_to_tell": 1}, "mean_difference": 0.038, "mean_absolute_difference_as_percent_of_the_mean_size": 3.9, "mean_absolute_difference_in_changes_between_members_as_percent_of_their_mean_size": 7.1}, "PBEsol against r²SCAN+rVV10": {"on_each_member's_sign": {"agree": 5, "disagree": 0}, "on_each_pair's_order": {"agree": 9, "disagree": 0, "too_close_to_tell": 1}, "mean_difference": -0.432, "mean_absolute_difference_as_percent_of_the_mean_size": 44.4, "mean_absolute_difference_in_changes_between_members_as_percent_of_their_mean_size": 23.0}, "LDA against r²SCAN+rVV10": {"on_each_member's_sign": {"agree": 5, "disagree": 0}, "on_each_pair's_order": {"agree": 9, "disagree": 0, "too_close_to_tell": 1}, "mean_difference": -0.378, "mean_absolute_difference_as_percent_of_the_mean_size": 38.8, "mean_absolute_difference_in_changes_between_members_as_percent_of_their_mean_size": 11.5}, "HSE06 against r²SCAN+rVV10": {"on_each_member's_sign": {"agree": 5, "disagree": 0}, "on_each_pair's_order": {"agree": 9, "disagree": 0, "too_close_to_tell": 1}, "mean_difference": 1.22, "mean_absolute_difference_as_percent_of_the_mean_size": 125.1, "mean_absolute_difference_in_changes_between_members_as_percent_of_their_mean_size": 61.9}}}, {"quantity": "the barrier to uniform reversal by the layered hexagonal structure, in meV per formula unit", "methods_and_checks": ["DFT, from structures that the learned potential PET-MAD proposed. Each semilocal functional has its own relaxations, and any other method is a single point on those of r²SCAN+rVV10. A barrier is its top over the starting state, so it leaves out the larger climb from any lower structure on the way. Barriers have no measured values. The nearest checks against measurements follow, for r²SCAN+rVV10. The steepest slope of a uniform reversal's energy against its polarisation, in stress-free cells, against alloy films' coercive fields: 4.0 times as large on 9 values (mark 50%). This missed our marks. In clamped AlScN it's 6 times. Films switch by nuclei and moving walls. That slope's relative changes, against those of coercive fields: the changes are 39% off; 12 of 14 go the right way. This met our marks."], "members": [{"member": "n = 0 (Zn48O48)", "r²SCAN+rVV10": 107.6, "r²SCAN": 118.8, "PBEsol": 121.7, "LDA": 124.4, "HSE06": 131.2, "RPA@r²SCAN": 106.7}, {"member": "n = 2 (Zn44Li2In2O48)", "r²SCAN+rVV10": 88.1, "r²SCAN": 98.7, "PBEsol": 102.4, "LDA": 103.8, "HSE06": 110.3}, {"member": "n = 4 (Zn40Li4In4O48)", "r²SCAN+rVV10": 64.2, "r²SCAN": 74.0, "PBEsol": 78.7, "LDA": 78.6, "HSE06": 83.5}, {"member": "n = 8 (Zn32Li8In8O48)", "r²SCAN+rVV10": 44.2, "r²SCAN": 51.9, "PBEsol": 56.4, "LDA": 55.9, "HSE06": 60.7}, {"member": "n = 12 (Zn24Li12In12O48)", "r²SCAN+rVV10": 38.6, "r²SCAN": 44.9, "PBEsol": 46.3, "LDA": 45.9, "HSE06": 54.0}], "agreement": {"margin": 2.0, "all methods": {"on_each_member's_sign": {"agree": 5, "disagree": 0}, "on_each_pair's_order": {"agree": 10, "disagree": 0}}, "r²SCAN against r²SCAN+rVV10": {"on_each_member's_sign": {"agree": 5, "disagree": 0}, "on_each_pair's_order": {"agree": 10, "disagree": 0}, "mean_difference": 9.12, "mean_absolute_difference_as_percent_of_the_mean_size": 13.3, "mean_absolute_difference_in_changes_between_members_as_percent_of_their_mean_size": 7.0}, "PBEsol against r²SCAN+rVV10": {"on_each_member's_sign": {"agree": 5, "disagree": 0}, "on_each_pair's_order": {"agree": 10, "disagree": 0}, "mean_difference": 12.6, "mean_absolute_difference_as_percent_of_the_mean_size": 18.3, "mean_absolute_difference_in_changes_between_members_as_percent_of_their_mean_size": 8.6}, "LDA against r²SCAN+rVV10": {"on_each_member's_sign": {"agree": 5, "disagree": 0}, "on_each_pair's_order": {"agree": 10, "disagree": 0}, "mean_difference": 13.2, "mean_absolute_difference_as_percent_of_the_mean_size": 19.2, "mean_absolute_difference_in_changes_between_members_as_percent_of_their_mean_size": 12.6}, "HSE06 against r²SCAN+rVV10": {"on_each_member's_sign": {"agree": 5, "disagree": 0}, "on_each_pair's_order": {"agree": 10, "disagree": 0}, "mean_difference": 19.4, "mean_absolute_difference_as_percent_of_the_mean_size": 28.3, "mean_absolute_difference_in_changes_between_members_as_percent_of_their_mean_size": 12.1}}}, {"quantity": "the barrier on the lowest free path found, in meV per formula unit", "methods_and_checks": ["DFT, from structures that the learned potential PET-MAD proposed. Each semilocal functional has its own relaxations, and any other method is a single point on those of r²SCAN+rVV10. A barrier is its top over the starting state, so it leaves out the larger climb from any lower structure on the way. On a free path the rows of atoms needn't reverse in step, so its barrier depends on the cell's size. The main method is r²SCAN+rVV10. The other methods have only the saddle that is highest in the main one. Barriers have no measured values. The nearest checks against measurements follow, for r²SCAN+rVV10. The steepest slope of a uniform reversal's energy against its polarisation, in stress-free cells, against alloy films' coercive fields: 4.0 times as large on 9 values (mark 50%). This missed our marks. In clamped AlScN it's 6 times. Films switch by nuclei and moving walls. That slope's relative changes, against those of coercive fields: the changes are 39% off; 12 of 14 go the right way. This met our marks."], "members": [{"member": "n = 0 (Zn48O48)", "r²SCAN+rVV10": 66.9, "r²SCAN": 61.9, "PBEsol": 59.8, "LDA": 67.2, "HSE06": 55.7}, {"member": "n = 2 (Zn44Li2In2O48)", "r²SCAN+rVV10": 61.5, "r²SCAN": 56.4, "PBEsol": 54.7, "LDA": 61.5, "HSE06": 49.9}, {"member": "n = 4 (Zn40Li4In4O48)", "r²SCAN+rVV10": 52.9, "r²SCAN": 48.2, "PBEsol": 46.7, "LDA": 53.1, "HSE06": 42.1}, {"member": "n = 8 (Zn32Li8In8O48)", "r²SCAN+rVV10": 35.2, "r²SCAN": 33.4, "PBEsol": 33.5, "LDA": 36.8, "HSE06": 32.5}, {"member": "n = 12 (Zn24Li12In12O48)", "r²SCAN+rVV10": 22.3, "r²SCAN": 24.1, "PBEsol": 26.2, "LDA": 26.4, "HSE06": 27.6}], "agreement": {"margin": 2.0, "all methods": {"on_each_member's_sign": {"agree": 5, "disagree": 0}, "on_each_pair's_order": {"agree": 10, "disagree": 0}}, "r²SCAN against r²SCAN+rVV10": {"on_each_member's_sign": {"agree": 5, "disagree": 0}, "on_each_pair's_order": {"agree": 10, "disagree": 0}, "mean_difference": -2.96, "mean_absolute_difference_as_percent_of_the_mean_size": 7.7, "mean_absolute_difference_in_changes_between_members_as_percent_of_their_mean_size": 14.7}, "PBEsol against r²SCAN+rVV10": {"on_each_member's_sign": {"agree": 5, "disagree": 0}, "on_each_pair's_order": {"agree": 10, "disagree": 0}, "mean_difference": -3.58, "mean_absolute_difference_as_percent_of_the_mean_size": 10.8, "mean_absolute_difference_in_changes_between_members_as_percent_of_their_mean_size": 23.5}, "LDA against r²SCAN+rVV10": {"on_each_member's_sign": {"agree": 5, "disagree": 0}, "on_each_pair's_order": {"agree": 10, "disagree": 0}, "mean_difference": 1.24, "mean_absolute_difference_as_percent_of_the_mean_size": 2.6, "mean_absolute_difference_in_changes_between_members_as_percent_of_their_mean_size": 8.3}, "HSE06 against r²SCAN+rVV10": {"on_each_member's_sign": {"agree": 5, "disagree": 0}, "on_each_pair's_order": {"agree": 10, "disagree": 0}, "mean_difference": -6.2, "mean_absolute_difference_as_percent_of_the_mean_size": 17.4, "mean_absolute_difference_in_changes_between_members_as_percent_of_their_mean_size": 36.6}}}, {"quantity": "the polarisation that reverses by the layered hexagonal structure, in μC/cm²", "methods_and_checks": ["DFT, from structures that the learned potential PET-MAD proposed. Each semilocal functional has its own relaxations, and any other method is a single point on those of r²SCAN+rVV10. The nearest checks against measurements follow, for r²SCAN+rVV10. The polarisation, against the remanent one of AlScN, AlBN, AlYN, AlGdN, GaScN and ZnMgO films: 7% off on 15 values (mark 10%); the changes are 37% off; 6 of 6 go the right way. This met our marks."], "members": [{"member": "n = 0 (Zn48O48)", "r²SCAN+rVV10": 85.4, "r²SCAN": 84.9, "PBEsol": 85.6, "LDA": 88.3}, {"member": "n = 2 (Zn44Li2In2O48)", "r²SCAN+rVV10": 84.0, "r²SCAN": 83.5, "PBEsol": 84.3, "LDA": 86.8}, {"member": "n = 4 (Zn40Li4In4O48)", "r²SCAN+rVV10": 79.0, "r²SCAN": 78.7, "PBEsol": 79.9, "LDA": 82.1}, {"member": "n = 8 (Zn32Li8In8O48)", "r²SCAN+rVV10": 75.7, "r²SCAN": 76.2, "PBEsol": 77.9, "LDA": 79.4}, {"member": "n = 12 (Zn24Li12In12O48)", "r²SCAN+rVV10": 68.6, "r²SCAN": 69.4, "PBEsol": 71.2, "LDA": 72.2}], "agreement": {"margin": 0.3, "all methods": {"on_each_member's_sign": {"agree": 5, "disagree": 0}, "on_each_pair's_order": {"agree": 10, "disagree": 0}}, "r²SCAN against r²SCAN+rVV10": {"on_each_member's_sign": {"agree": 5, "disagree": 0}, "on_each_pair's_order": {"agree": 10, "disagree": 0}, "mean_difference": 0.0, "mean_absolute_difference_as_percent_of_the_mean_size": 0.7, "mean_absolute_difference_in_changes_between_members_as_percent_of_their_mean_size": 8.6}, "PBEsol against r²SCAN+rVV10": {"on_each_member's_sign": {"agree": 5, "disagree": 0}, "on_each_pair's_order": {"agree": 10, "disagree": 0}, "mean_difference": 1.24, "mean_absolute_difference_as_percent_of_the_mean_size": 1.6, "mean_absolute_difference_in_changes_between_members_as_percent_of_their_mean_size": 16.0}, "LDA against r²SCAN+rVV10": {"on_each_member's_sign": {"agree": 5, "disagree": 0}, "on_each_pair's_order": {"agree": 10, "disagree": 0}, "mean_difference": 3.22, "mean_absolute_difference_as_percent_of_the_mean_size": 4.1, "mean_absolute_difference_in_changes_between_members_as_percent_of_their_mean_size": 6.0}}}]}